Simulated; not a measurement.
{"formula": "BiVO4", "space_group": "I4_1/amd", "property": "phonon spectrum", "method": {"name": "harmonic phonons by finite displacements in r²SCAN", "program": "The DFT code for the forces and phonopy 4.13 for the interpolation, with our own scripts for the force constants and sums", "known_error": "In our tests of r²SCAN on insulators without moments, the highest optical frequency at Γ, without any longitudinal shift, was typically 1.3% from the measured one (91 crystals) and the entropy at 298 K 1.2% (62), with nine in ten within about 6 and 4%, but one soft polar mode was 30% too low."}, "notes": ["The force constants are from frozen waves at 4 distinct wavevectors, on a superlattice that is at least 12 Å across.", "The LO–TO splitting is from Born charges and ε∞ found by perturbation theory with r²SCAN.", "The optical frequencies at Γ are without the shift of the longitudinal modes.", "The sums over the modes are given whether or not the crystal survives to each temperature, and leave out anharmonicity and thermal expansion.", "An instability between the calculated wavevectors could be missed, as could a weak one to a uniform strain.", "The Debye temperature is that of a Debye spectrum with the same mean frequency, and can lie far from the usual one, which rests on the sound waves.", "The dispersion's lines are in the reciprocal axes of the conventional cell, and run from Γ up to the wave that doubles the primitive cell. A point with * is interpolated, which is least sure for the lowest branches, and can make a real mode imaginary. At ζ = 0 the longitudinal modes have their shift for that direction.", "Wavevectors q are in the reciprocal axes of the conventional cell.", "The vibrations are calculated without spin–orbit coupling, which can shift them with such heavy atoms.", "The remaining notes are on the crystal's structure and ground state.", "With spin–orbit coupling a gap in r²SCAN is usually too narrow, so it needn't be nearer the real one than the gap without."], "values": {"has_imaginary_modes": false, "highest_frequency_cm-1": 930, "optical_frequencies_at_gamma_cm-1": [65, 73, 73, 74, 81, 81, 121, 125, 125, 157, 190, 190, 195, 202, 202, 255, 284, 284, 325, 352, 352, 362, 408, 414, 434, 744, 744, 756, 756, 767, 794, 863, 877], "highest_longitudinal_frequency_at_gamma_cm-1": 929, "frequencies_at_zone_boundary_cm-1": {"q = (0, 0, 1)": [32, 32, 60, 60, 66, 66, 73, 73, 136, 136, 153, 153, 162, 162, 176, 176, 226, 226, 279, 279, 289, 289, 342, 342, 380, 380, 440, 440, 739, 739, 768, 768, 849, 849, 869, 869], "q = (1/2, 1/2, 0)": [46, 46, 58, 58, 100, 100, 130, 130, 139, 139, 151, 151, 165, 165, 206, 206, 227, 227, 285, 285, 313, 313, 316, 316, 394, 394, 409, 409, 748, 748, 783, 783, 845, 845, 870, 870], "q = (1/2, 0, 1/2)": [50, 54, 60, 70, 92, 98, 109, 118, 131, 132, 134, 145, 166, 195, 214, 221, 236, 256, 271, 295, 302, 317, 330, 332, 350, 352, 409, 450, 750, 751, 755, 769, 809, 858, 865, 908]}, "dispersion_cm-1": {"(ζ, 0, 0)": {"ζ = 0": [0, 0, 0, 65, 73, 73, 74, 81, 121, 125, 125, 157, 188, 190, 195, 202, 202, 222, 255, 284, 284, 325, 352, 352, 362, 408, 414, 434, 744, 756, 756, 767, 794, 863, 877, 893], "ζ = 1/2*": [36, 50, 60, 60, 69, 74, 87, 113, 125, 140, 153, 153, 159, 180, 185, 208, 210, 231, 267, 288, 305, 311, 320, 351, 378, 397, 410, 436, 742, 761, 766, 769, 815, 857, 870, 889], "ζ = 1": [32, 32, 60, 60, 66, 66, 73, 73, 136, 136, 153, 153, 162, 162, 176, 176, 226, 226, 279, 279, 289, 289, 342, 342, 380, 380, 440, 440, 739, 739, 768, 768, 849, 849, 869, 869]}, "(ζ, ζ, 0)": {"ζ = 0": [0, 0, 0, 65, 73, 73, 74, 81, 121, 125, 125, 157, 188, 190, 195, 202, 202, 222, 255, 284, 284, 325, 352, 352, 362, 408, 414, 434, 744, 756, 756, 767, 794, 863, 877, 893], "ζ = 1/4*": [35, 43, 51, 58, 71, 87, 99, 101, 118, 142, 143, 152, 172, 181, 193, 214, 215, 222, 262, 296, 305, 313, 331, 341, 370, 406, 411, 426, 745, 756, 772, 787, 788, 863, 871, 888], "ζ = 1/2": [46, 46, 58, 58, 100, 100, 130, 130, 139, 139, 151, 151, 165, 165, 206, 206, 227, 227, 285, 285, 313, 313, 316, 316, 394, 394, 409, 409, 748, 748, 783, 783, 845, 845, 870, 870]}, "(0, 0, ζ)": {"ζ = 0": [0, 0, 0, 65, 73, 73, 74, 81, 81, 125, 125, 157, 190, 190, 195, 202, 202, 255, 278, 284, 284, 325, 352, 352, 362, 410, 414, 434, 744, 744, 756, 756, 794, 863, 877, 929], "ζ = 1/2*": [43, 43, 63, 63, 92, 96, 97, 97, 107, 107, 128, 142, 142, 171, 208, 236, 257, 257, 265, 293, 293, 306, 328, 328, 352, 353, 425, 460, 751, 751, 754, 754, 780, 862, 874, 924], "ζ = 1": [32, 32, 60, 60, 66, 66, 73, 73, 136, 136, 153, 153, 162, 162, 176, 176, 226, 226, 279, 279, 289, 289, 342, 342, 380, 380, 440, 440, 739, 739, 768, 768, 849, 849, 869, 869]}}, "density_of_states": {"bin_width_cm-1": 50, "percent_of_modes": [5, 12, 15, 9, 8, 8, 10, 5, 5, 0, 0, 0, 0, 0, 3, 9, 2, 7, 1]}, "mean_frequency_cm-1": 342, "mean_frequency_by_element_cm-1": {"Bi": 83, "V": 414, "O": 388}, "debye_temperature_of_the_mean_frequency_K": 655, "widest_gap_cm-1": 279, "branch_groups": [{"branches": 28, "range_cm-1": [0, 460], "kinetic_energy_percent": {"O": 65, "Bi": 21, "V": 14}}, {"branches": 8, "range_cm-1": [739, 930], "kinetic_energy_percent": {"O": 74, "V": 26}}], "zero_point_energy_meV_per_atom": 63.5, "vibrational_free_energy_meV_per_atom": {"50 K": 63, "100 K": 60, "200 K": 47, "298 K": 25, "600 K": -77, "1000 K": -268}, "vibrational_entropy_J_per_K_mol_atoms": {"50 K": 2.9, "100 K": 8.2, "200 K": 17.5, "298 K": 24.6, "600 K": 39.6, "1000 K": 51.6}, "isochoric_heat_capacity_J_per_K_mol_atoms": {"50 K": 5.1, "100 K": 10.4, "200 K": 16.3, "298 K": 19.3, "600 K": 23.0, "1000 K": 24.2}, "isochoric_specific_heat_at_298_K_J_per_g_K": 0.357, "mean_on_site_force_constant_N_per_m": {"Bi": 132, "V": 763, "O": 207}, "rms_displacement_along_one_axis_at_298_K_Å": {"Bi": 0.101, "V": 0.08, "O": 0.117}, "rms_displacement_along_one_axis_at_0_K_Å": {"Bi": 0.035, "V": 0.039, "O": 0.066}, "rms_displacement_by_axis_at_298_K_Å": {"Bi": {"c": 0.089, "perpendicular to c": 0.106}, "V": {"c": 0.063, "perpendicular to c": 0.087}, "O": {"c": 0.101, "perpendicular to c": 0.124}}}, "measured": ["The measured highest Raman-active phonon that isn't an LO mode is 857 cm⁻¹, at room temperature, by Raman scattering, on a nanopowder (Pellicer-Porres et al., Physical Review B, 2018).", "A measured frequency includes anharmonicity, which a harmonic one leaves out, and a mode that the measurement doesn't see can lie higher.", "Measured: highest zone-centre phonon 858 cm⁻¹ (Raman)."], "structure": {"origin_choice": 2, "cell": {"a": 7.303, "c": 6.441}, "sites": [["Bi", "4a", 0, 0.75, 0.125], ["V", "4b", 0, 0.25, 0.375], ["O", "16h", 0, 0.0689, 0.2059]], "relaxed_in": "r²SCAN", "starting_structure": "a measured one from the Crystallography Open Database"}, "ground_state": {"method": "r²SCAN", "program": "dft", "energy_above_hull_meV_per_atom": 0, "magnetic_order": "none"}, "notes_on_the_results": {"notes": ["The zone's boundary is listed only where a wave doubles the cell. The softest mode there has 37% of its kinetic energy on Bi, 34% on O and 29% on V, and moves the atoms mostly perpendicular to c.", "The remaining notes are on the crystal's structure and ground state.", "Without spin–orbit coupling, a wide gap in r²SCAN of an oxide of Bi is typically within about 10% of the measured edge of absorption."]}, "run_times": {"this_property": ["r²SCAN single point, 9 runs (12 atoms, 128 k-points): 8 to 35 s each on 4 vCPUs (AMD EPYC), summing to 3.4 min.", "r²SCAN single point, 19 runs (24 atoms, 64 k-points): 18 to 27 s each on 16 vCPUs (AMD EPYC), summing to 6.8 min.", "r²SCAN DFPT permittivity and Born charges with their ground state (12 atoms, 5×5×5 k-mesh, further k-points of its own for the field's response): 11 s on 16 vCPUs (AMD EPYC).", "phonopy, phonon spectrum and thermal properties from given force constants (12 atoms): 9 s on 4 vCPUs (Intel Xeon).", "phonopy, phonon density of states from given force constants (12 atoms): 3 s on 4 vCPUs (AMD EPYC).", "phonopy, phonon dispersion from given force constants (12 atoms): 2 s on 4 vCPUs (AMD EPYC).", "Together these used 2.1 vCPU-hours."]}}